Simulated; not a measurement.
{"formula": "Cs3RbNp2Se6", "space_group": "C2/m", "property": "magnetic ground state among collinear orders", "method": {"name": "r²SCAN+rVV10", "program": "dft", "known_error": "On compounds of Ce, Yb and the actinides in our tests, it told rightly whether a magnet has a net moment or is an antiferromagnet in 29 of 41, and gave moments to 30 of 43 that have no magnetic order."}, "notes": ["The moments are spins alone, and a site's is that within a sphere whose radius is about 0.4 of its atom's shortest bond.", "A label such as Se2 counts that element's sites, in the structure's order.", "The values with spin–orbit coupling rest on a further run, with no atom moved and the spins started along c. All the others leave it out. A small change in an actinide's spin doesn't show that the coupling matters little.", "A partly filled 5f shell has several states in r²SCAN, and a calculation can end in one that is up to 0.1 eV per atom above the lowest, with another gap and another ranking of the magnetic orders.", "The moments on neptunium are the spins alone, without the orbital moment, which opposes the spin and is usually as large or larger. The real moments on neptunium, and their order, may be quite different, or they may vanish.", "The fillings of the 5f orbitals in these states weren't compared, so some of the difference between them may not be a coupling of the spins.", "r²SCAN puts the filled 5f levels of neptunium too high and the empty ones too low, so the real gap may be much wider than r²SCAN's.", "With spin–orbit coupling a gap in r²SCAN+rVV10 is usually too narrow, so it needn't be nearer the real one than the gap without."], "caution": "Some of these results are doubtful; see the notes after them.", "structure": {"cell": {"a": 20.761, "b": 4.354, "c": 9.844, "beta": 107.82}, "sites": [["Cs", "2a", 0, 0, 0], ["Cs", "4i", 0.3491, 0, 0.6683], ["Rb", "2c", 0, 0, 0.5], ["Np", "4i", 0.3279, 0, 0.1638], ["Se", "4i", 0.1761, 0, 0.6478], ["Se", "4i", 0.1819, 0, 0.044], ["Se", "4i", 0.4629, 0, 0.2345]], "relaxed_in": "r²SCAN+rVV10", "starting_structure": "a calculated one from the Alexandria database"}, "values": {"magnetic_order": "antiferromagnetic", "kind_of_order_is_decided_in_this_method": true, "net_moment_μB_per_formula_unit": 0.0, "site_moments_μB": {"Np": [3.01, -3.01], "Se2": [0.04, -0.04], "Se3": [0.07, -0.07]}, "with_spin_orbit": {"sizes_of_spin_moments_μB": {"Np": 2.83}}, "without_it_on_the_same_k_points": {"sizes_of_spin_moments_μB": {"Np": 3.01}}, "list_of_orders": [{"order": "the ground state's order (spins opposed in half of the Np–Np pairs at 4.33 Å, all at 4.36 Å, none at 8.08 Å and half at 8.51 Å)", "energy_meV_per_magnetic_atom": -83}, {"order": "spins opposed in half of the Np–Np pairs at 4.33 Å, all at 4.36 Å, all at 8.08 Å and half at 8.51 Å", "energy_meV_per_magnetic_atom": -83}, {"order": "spins opposed in none of the Np–Np pairs at 4.33 Å, none at 4.36 Å, none at 8.08 Å and all at 8.51 Å", "energy_meV_per_magnetic_atom": -0.4}, {"order": "spins opposed in none of the Np–Np pairs at 4.33 Å, none at 4.36 Å, all at 8.08 Å and none at 8.51 Å", "energy_meV_per_magnetic_atom": -0.4}, {"order": "parallel spins", "energy_meV_per_magnetic_atom": 0}, {"order": "spins opposed in all of the Np–Np pairs at 4.33 Å, none at 4.36 Å, none at 8.08 Å and none at 8.51 Å", "energy_meV_per_magnetic_atom": 19.4}]}, "ground_state": {"method": "r²SCAN+rVV10", "program": "dft", "energy_above_hull_meV_per_atom": 7}, "notes_on_the_results": {"notes": ["By their coarse meshes of k-points, the list's energies can be several meV off.", "Spins are opposed in all of the Np–Np pairs at 4.35 Å and in half at 4.38 Å. The spins form (110) layers 1.5 to 2.8 Å apart, two up and two down.", "This is the lowest state found from ten collinear starts. The list's distances and energies, per Np, are from rougher runs with fewer k-points, on the structure relaxed from parallel spins. With the two compared states relaxed and with the full k-points, this state lies 88 meV per Np below parallel spins. The list leaves out further states, from −0.1 up. In the list, the state at 0 is a metal.", "The ground state's band edges weren't searched for again with spin–orbit coupling, so its gap with that may be too wide."]}}